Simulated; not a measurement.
{"formula": "CaCu6Sn6", "space_group": "Immm", "property": "Mössbauer parameters", "of": {"nucleus": "119Sn"}, "method": {"name": "r²SCAN", "program": "dft", "known_error": "In our tests its isomer shifts missed 27 measured ones by 0.12 mm/s on average, and its splittings were typically a quarter off, and too large for tin(II)."}, "notes": ["The parameters are for atoms at rest. Velocities are for the γ ray of 23.87 keV. The splitting has the sign of eQVzz, for the excited level's tabulated quadrupole moment Q of −132 mb (Stone, IAEA, INDC(NDS)-0833, 2021). A site's number counts its element's sites in the structure's order.", "The isomer shift is against CaSnO₃ or SnO₂, from the density at the nucleus by a straight line that is fitted to the measured shifts of 27 sites. How well it ranks similar crystals hasn't been tested.", "Spin–orbit coupling is left out, which can move the gradients at and beside Sn. In our tests it moved some heavy elements' by next to nothing, and Bi's in Bi₂Se₃ by over half.", "Where the asymmetry is near 1, the signs and Vzz's axis say little.", "The remaining notes are on the crystal's structure and ground state.", "r²SCAN puts grey tin, the reference for Sn, about 0.1 eV per atom too far below white tin, the metal (against the real difference in Mehl et al., arXiv:2010.07168). So a metal's formation energy can be about 0.1 eV too high for each Sn atom, as our fit to measured intermetallics also finds, with a wide scatter. That changes its energy above the hull only where elemental Sn is a competing phase."], "structure": {"cell": {"a": 5.554, "b": 8.964, "c": 9.633}, "sites": [["Ca", "2a", 0, 0, 0], ["Cu", "4h", 0, 0.249, 0.5], ["Cu", "8k", 0.25, 0.25, 0.25], ["Sn", "4g", 0, 0.3387, 0], ["Sn", "4i", 0, 0, 0.3348], ["Sn", "4j", 0.5, 0, 0.1665]], "relaxed_in": "r²SCAN", "starting_structure": "a calculated one from the Alexandria database"}, "values": {"sites": {"Sn1": {"isomer_shift_mm_per_s": 2.24, "quadrupole_splitting_mm_per_s": 0.78, "Vzz_1e21_V_per_m2": -9.41, "asymmetry": 0.01, "Vzz_axis": "along b (along its bonds to Ca and Sn)"}, "Sn2": {"isomer_shift_mm_per_s": 2.27, "quadrupole_splitting_mm_per_s": 1.37, "Vzz_1e21_V_per_m2": -14.7, "asymmetry": 0.87, "Vzz_axis": "along b"}, "Sn3": {"isomer_shift_mm_per_s": 2.04, "quadrupole_splitting_mm_per_s": -0.97, "Vzz_1e21_V_per_m2": 11.4, "asymmetry": 0.37, "Vzz_axis": "along c"}}, "mean_isomer_shift_mm_per_s": 2.18}, "ground_state": {"method": "r²SCAN", "program": "dft", "energy_above_hull_meV_per_atom": 103, "magnetic_order": "none"}, "notes_on_the_results": {"notes": ["By Löwdin's projections, Sn1's valence shell holds 1.57 s and 2.94 p electrons, of which the p orbital along the axis of Vzz holds 0.97 electrons, and the two across it 0.98 each on average; Sn2's valence shell holds 1.59 s and 2.86 p electrons, of which the p orbital along the axis of Vzz holds 1.16 electrons, and the two across it 0.85 each on average; Sn3's valence shell holds 1.52 s and 3.04 p electrons, of which the p orbital along the axis of Vzz holds 0.87 electrons, and the two across it 1.08 each on average. These counts move charge from anions to cations, so they compare only between sites with like neighbours, and to about 0.03 electron. In our tests such counts followed large changes of a gradient, but not always those of about 10%. In a few test crystals an s electron was worth about +3.6 mm/s of shift, and a p electron −0.4."]}, "run_times": {"this_property": ["r²SCAN single point with electric field gradients, 2 runs (13 atoms): 8 s (360 k-points) and 17 s (768 k-points) on 16 vCPUs (AMD EPYC).", "r²SCAN single point (13 atoms, 360 k-points): 13 s on 16 vCPUs (AMD EPYC).", "Together these used 10 vCPU-minutes."]}}